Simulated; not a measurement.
{"formula": "Ba2RhZrO6", "space_group": "Fm-3m", "property": "magnetic ordering temperature, exchange couplings and magnons", "method": {"name": "r²SCAN linear response, with a classical Monte Carlo", "program": "The DFT code and UppASD 6.0.2"}, "notes": ["These values belong to the calculated collinear order, which may well not be the real one, and another order would have others.", "The spins are turned slightly, with all the electrons free to relax, and the energy is mapped on E = −Σ J e·e over pairs of unit vectors, so a positive J favours parallel spins.", "The Curie–Weiss temperature is much rougher than an ordering temperature, and can have the wrong sign where couplings compete.", "A coupling's neighbours are the number of such pairs that an atom of its first site has, on average.", "The remaining notes are on the crystal's structure and ground state.", "Without a U, r²SCAN can turn an insulating oxide or halide with moments into a metal.", "r²SCAN can give a metal moments that are too large, or that the real one lacks, and can choose the wrong order."], "caution": "Some of these results are doubtful; see the notes after them.", "structure": {"cell": {"a": 8.185}, "sites": [["Ba", "8c", 0.25, 0.25, 0.25], ["Rh", "4a", 0, 0, 0], ["Zr", "4b", 0.5, 0.5, 0.5], ["O", "24e", 0.2452, 0, 0]], "relaxed_in": "r²SCAN", "starting_structure": "a calculated one from the Alexandria database"}, "values": {"curie_temperature_K": 222, "mean_field_temperature_K": 293, "curie_weiss_temperature_K": 293, "model_keeps_the_order": true, "magnon_bandwidth_meV": 212, "spin_wave_stiffness_meV_Å2": 658, "exchange_stiffness_pJ_per_m": 1.9, "mean_spins_with_what_they_induce_μB": {"Rh": 1.0}, "chief_couplings": [{"pair": "Rh–Rh", "distance_Å": 5.79, "neighbours": 12, "J_meV": 6.84}, {"pair": "Rh–Rh", "distance_Å": 8.18, "neighbours": 6, "J_meV": 0.69}, {"pair": "Rh–Rh", "distance_Å": 10.02, "neighbours": 24, "J_meV": -0.48}]}, "ground_state": {"method": "r²SCAN", "program": "dft", "energy_above_hull_meV_per_atom": 16, "magnetic_order": "ferromagnetic"}, "notes_on_the_results": {"notes": ["An oxide or a halide without a gap is often a false metal, whose couplings can be far from the real crystal's.", "In this calculation it is a metal.", "All of one atom's couplings add up to: Rh +75.6 meV. The model fades them out between 12 and 24 Å, and each sum is of the faded ones, though the chief couplings are given whole.", "In the model this order is stable against every small turn, so no spiral, canting or other order lies lower.", "Moments this small change their size as they turn, which the model leaves out, so the temperatures may be wrong by a factor of two or more.", "The magnons are from linear spin-wave theory without anisotropy. The higher magnons would be broadened by the electrons' spin flips. The model holds these small moments at a fixed size, so its magnons may be far off.", "The response is on a k-mesh of 729 points, with a smearing of 0.1 eV.", "A metal's distant couplings converge slowly. In our test on 142 metals of up to 16 atoms, by the force theorem, a k-mesh 1.5 times as fine, with the couplings faded out by 36 Å, changed the mean-field temperature by a median 1%. It changed those stiffnesses and magnon speeds that we would give as values by a median 3%, and one in ten by over 14%, and it reversed the order's stability against small turns in 9 of the metals.", "The remaining notes are on the crystal's structure and ground state.", "The Rh ions lie on a symmetry axis and, by a rough count from the net moment, may have their d level partly filled. Uniform strains that split it led to no clearly lower state, but no run started from a Jahn–Teller distortion that alternates from ion to ion. So r²SCAN could have missed a gap that needs such a distortion, or an order of the orbitals or charges.", "The ground state leaves out spin–orbit coupling, which is strong on Rh, and can change or remove the moments, and with them the order and any gap."]}, "run_times": {"this_property": ["r²SCAN single point (10 atoms, 5×5×5 k-mesh, spin-polarised, light settings): 6 s on 4 vCPUs (AMD EPYC).", "r²SCAN single point with exchange couplings (10 atoms, 9×9×9 k-mesh, spin-polarised): 3.1 min on 4 vCPUs (Intel Xeon).", "UppASD, classical Heisenberg Monte Carlo temperature scan with the model's ground state and spin waves (1 spin and 214 couplings per cell, supercells of some thousands of spins): 4.4 min on 2 vCPUs (AMD EPYC).", "Together these used 22 vCPU-minutes."]}}